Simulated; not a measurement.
{"formula": "YNiPdSi2", "space_group": "I-4m2", "property": "Bader charges", "method": {"name": "r²SCAN, with Bader's analysis of the density", "program": "our DFT code", "known_error": "In our tests on over 100 crystals, our DFT code's and VASP's mean charges of an element differed by 0.01 e in the median, and by about 0.3 e at most, in perchlorates, where our DFT code's match a calculation with all the electrons."}, "notes": ["A Bader charge is not an oxidation state: in a salt it's usually smaller, and in an alloy it also counts how the atoms share the space.", "Our own script averages the atoms' charges, and gives any maximum of the density on a bond between two like atoms of a non-metal or metalloid to those atoms.", "Electrons between the atoms, as in an electride, count as an atom's unless the density has a maximum there."], "structure": {"cell": {"a": 4.043, "c": 9.747}, "sites": [["Y", "2a", 0, 0, 0], ["Ni", "2c", 0, 0.5, 0.25], ["Pd", "2d", 0, 0.5, 0.75], ["Si", "4e", 0, 0, 0.3786]], "relaxed_in": "r²SCAN", "starting_structure": "a calculated one from the Open Quantum Materials Database"}, "values": {"mean_charges_e": {"Y": 1.75, "Ni": -0.41, "Pd": -1.09, "Si": -0.13}, "mean_basin_volumes_Å3": {"Y": 14.7, "Ni": 14.1, "Pd": 19.1, "Si": 15.9}}, "ground_state": {"method": "r²SCAN", "program": "our DFT code", "energy_above_hull_meV_per_atom": 32, "magnetic_order": "none"}, "run_times": {"this_property": ["Our DFT code, r²SCAN single point with Bader charges (5 atoms, 1,125 k-points): 19 s on 4 vCPUs (AMD EPYC)."]}}